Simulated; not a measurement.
{"title": "On bare amorphous HfO₂, one Hf atom takes 4 HCOO", "sort": "removal by an acid", "process": "A model of a step in thermal atomic layer etching. Materials and reagents are varied systematically, so this pair needn't be a known or workable etch.", "surface": "bare amorphous HfO₂. The reacting atom is one of the top Hf atoms, chosen for its low coordination. It starts with 5 O as neighbours.", "notation": "Each energy is that of its equation's right side less the left, so it's negative where energy is released. What isn't in square brackets is a gas.", "series": [{"series": "On oxides, a metal atom takes 4 HCOO", "what_changes": "the surface", "here": "bare amorphous HfO₂"}, {"series": "On bare amorphous HfO₂, one Hf atom takes 4 of an anionic ligand", "what_changes": "the ligand", "here": "HCOO"}, {"series": "On bare amorphous HfO₂, one Hf atom takes one HCOO after another", "what_changes": "their number", "here": 4}, {"series": "On oxides, a metal atom takes as many HCOO as its valence", "what_changes": "the surface", "here": "bare amorphous HfO₂"}], "method": {"slab": "The slab was cut from a glass that the learned potential PET-MAD-S 1.6 quenched from the melt, and that r²SCAN+rVV10 relaxed to zero stress. Its lower part is held, and carries three split water molecules. That potential placed the water, and annealed the slab, and r²SCAN+rVV10 then chose among several forms. For this record DFT relaxed all but the 49 held atoms of the slab's 93 (Hf₂₈H₆O₅₉), in a periodic cell of 11.05 by 10.82 Å at 92° (1.19 nm²) that is 30 Å high.", "dft": "Plane-wave PAW DFT in our DFT code, with a cutoff of 570 eV (around which the plane waves fade out), the Γ point alone, Gaussian smearing of 0.02 eV and a dipole correction. Each gas is one molecule in a box, at the same cutoff. Structures were converged on r²SCAN+rVV10's own forces, to 0.03 eV/Å unless a doubt says otherwise, by our optimiser, in which a learned potential only chooses the next point. Each energy is then a single point with a search for lower electronic states, magnetic ones included. The values in HSE06-D3(BJ), rev-vdW-DF2, RPBE and ωB97M-V are such single points on r²SCAN+rVV10's structures, and not those methods' own minima or saddles. RPBE has no dispersion term, so can put a state that dispersion binds, as it does a large adsorbed molecule, far too high.", "search": "Each changed surface was searched with the potential PET-MAD-S 1.6, learned from r²SCAN without spin, with D3(BJ) added, in 528 to 624 relaxations from random starts, short hot dynamics, ligands placed anew, hops of anions and hops of protons. Only forms in which every ligand is whole and bonded to the reacting atom, and no other metal atom has moved by over 1.6 Å, were counted. Those counts include a deeper search, from new starts and with more moves of anions, for the surface with 3 HCOO on its Hf atom and 3 H on its O atoms, the surface with 4 HCOO on its Hf atom and 4 H on its O atoms and the surface without its Hf atom and with 4 H in its place. For the surface with 3 HCOO on its Hf atom and 3 H on its O atoms, DFT also relaxed a form that was found from another start, or on the matching slab of Zr. The vacancy was also searched without the limit on moves, which gained 0.1 eV at most. More starts were then made from these states' forms and their relatives' (with other ligands, or more or fewer, on this slab or a like one), and most were first relaxed and ranked with a second learned potential. Such a start led DFT to the given form of [the surface with 3 HCOO on its Hf atom and 3 H on its O atoms] and [the surface with 4 HCOO on its Hf atom and 4 H on its O atoms]. This record's counts and times leave out that ranking, and the starts that weren't kept. Molecules' shapes and spins were searched with the learned potential OrbMol-v2. DFT relaxed the lowest one or few of each, and its own lowest is given. A lower form may exist."}, "known_errors": ["This sort missed our check against whether acetylacetone etches oxide powders continuously, a little or not at all, which tests only an order. Over 9 cases, the energy of an atom's whole removal from one flat face in r²SCAN+rVV10 put 7 of 20 like pairs (35%) in the measured order, where the mark was 75% and chance gives 50%. So these energies alone don't tell which oxides an acid etches. No other acid was tested. Split afterwards, 4 of 6 pairs of one valence were right, but only 3 of the other 14. The likely reason is that these energies lack the entropy of the gas that is used up, and so favour a metal that takes more ligands.", "A search with twice the effort and another seed led DFT to a form of one of the changed surfaces over 0.1 eV lower in 11 of 46 repeated cases (by up to 1.33 eV). Those repeats were made without any deeper search. On halides, slabs with 1.5 to 2.1 times the atoms changed 12 cases' energies by 0.076 eV on average (2.1% of their mean size), and by at most 0.22. VASP, on the same structures and where it found the same total moments, changed 26 cases' energies by 0.035 eV on average (1.3% of their mean size), and by at most 0.18. A finer k-mesh changed 24 cases' energies by 0.007 eV on average (0.2% of their mean size), and by at most 0.08.", "With two or more ligands on the atom, one search alone can miss a far lower form. ", "Molecules and crystals passed our check of the changes between like cases, against measured or tabulated enthalpies, which include the vibrations that these energies lack. r²SCAN+rVV10's mean errors, with their shares of the enthalpies' mean size, were 0.17 eV (5%) for 19 sublimations of halides, 0.10 eV (9%) for 13 gaseous dimers and adducts, 0.31 eV (33%) for 9 gas reactions that each exchange two to four F for Cl (half of it from InF₃ alone) and 0.33 eV (35%) for 4 reactions that form gaseous acetylacetonates. In the first two groups its values mostly lie above the enthalpies. On r²SCAN+rVV10's structures the four shares were 4, 8, 50 and 52% in HSE06-D3(BJ); 11, 10, 39 and 46% in rev-vdW-DF2; 43, 42, 41 and 53% in RPBE; 4, 5, 35 and 24% in ωB97M-V.", "Energies are electronic ones, extrapolated to no smearing, with no zero-point, thermal or entropy terms and no spin–orbit coupling. They hold for this slab and coverage, and the slab's size wasn't varied for this case.", "These are differences between minima. No barrier was calculated, nor any decomposition of the ligands, and each gas is the one written molecule, though some would condense or form larger ones."], "doubts": ["This is one patch of 1.2 nm² of one glass, whose sites differ from each other and from other patches'."], "values": [{"quantity": "energy to take up the last ligand from its acid", "definition": "[the surface with 3 HCOO on its Hf atom and 3 H on its O atoms] + HCOOH → [the surface with 4 HCOO on its Hf atom and 4 H on its O atoms]", "eV": {"r²SCAN+rVV10": -1.06, "HSE06-D3(BJ)": -0.94, "ωB97M-V": -1.11}}, {"quantity": "energy for the atom to leave with its ligands", "definition": "[the surface with 4 HCOO on its Hf atom and 4 H on its O atoms] → [the surface without its Hf atom and with 4 H in its place] + Hf(HCOO)₄", "eV": {"r²SCAN+rVV10": 3.84, "HSE06-D3(BJ)": 3.86, "rev-vdW-DF2": 3.03, "ωB97M-V": 4.11}}, {"quantity": "energy of the whole removal from this site", "definition": "[the starting surface] + 4 HCOOH → [the surface without its Hf atom and with 4 H in its place] + Hf(HCOO)₄", "eV": {"r²SCAN+rVV10": -3.37, "HSE06-D3(BJ)": -2.87, "rev-vdW-DF2": -2.82, "RPBE": -2.12, "ωB97M-V": -3.23}, "agreement": "The 4 methods with dispersion agree on the sign, and span 0.55 eV, or 16% of r²SCAN+rVV10's value. RPBE, without dispersion, has the same sign as r²SCAN+rVV10."}], "notes": ["In the search for the surface with 3 HCOO on its Hf atom and 3 H on its O atoms, the learned potential met a form 0.41 eV below the given one, in which a ligand was no longer bonded to the reacting atom, and which DFT didn't calculate. That form was passed over, so the state may be metastable.", "With 3 HCOO, 1 of the surface's own O has changed site. That state's energy includes this, on which the methods can differ much.", "In the search for the surface with 4 HCOO on its Hf atom and 4 H on its O atoms, the learned potential met a form 0.51 eV below the given one, in which a ligand was no longer bonded to the reacting atom, and which DFT didn't calculate. That form was passed over, so the state may be metastable.", "With 4 HCOO, 1 of the surface's own O has changed site. That state's energy includes this, on which the methods can differ much.", "With 4 HCOO, a ligand is mainly bonded to a neighbouring Hf atom."], "states": {"about": "All of these are r²SCAN+rVV10's, unless a key names another method. An atom's number is its place in the cell, and a bonded neighbour is any atom within about 1.3 times the sum of the covalent radii. A slab's gap and edges are those of the whole thin slab at its k-points, surface states and underside included, so they aren't the material's own. Where a molecule has no bound empty level, its LUMO is a state of its box. The dipole is the whole cell's, and is positive where its positive end is on top. Numbers differ from state to state. Positions are those of the reacting atom, its ligands and their bonded neighbours, or of the atoms around a vacancy, with the vacuum along +z.", "each": [{"state": "the starting surface", "formula": "Hf₂₈H₆O₅₉", "bonded_neighbours_Å": {"Hf84": "O68 2.01, O83 2.01, O54 2.02, O81 2.06, O78 2.22"}, "bonds_that_tie_it_to_the_surface_Å": {"Hf84": [2.01, 2.01, 2.02, 2.06, 2.22]}, "bader_charges_e": {"Hf84": 2.67}, "gap_eV": {"r²SCAN+rVV10": 4.29, "HSE06-D3(BJ)": 5.35}, "band_edges_from_the_vacuum_eV": {"r²SCAN+rVV10": {"highest_filled": -7.09, "lowest_empty": -2.8}, "HSE06-D3(BJ)": {"highest_filled": -7.79, "lowest_empty": -2.43}}, "dipole_e_Å": -0.37, "positions_Å": "O54 0.50 6.81 13.90; O68 3.05 8.14 14.26; O78 0.85 4.96 15.83; O81 3.36 5.31 15.56; O83 0.99 8.44 15.93; Hf84 1.97 6.80 15.29"}, {"state": "the surface with 3 HCOO on its Hf atom and 3 H on its O atoms", "formula": "Hf₂₈C₃H₁₂O₆₅", "other_starts_relaxed_by_dft_lie_higher_by_eV": [0.31, 0.43, 0.47, 0.67, 0.74], "bonded_neighbours_Å": {"Hf84": "O81 1.93, O68 2.07, O78 2.14, O107 2.17, O103 2.24, O54 2.31, O97 2.40", "H94": "O72 0.99", "H95": "O83 0.96", "H96": "O82 0.97"}, "bonds_that_tie_it_to_the_surface_Å": {"Hf84": [1.93, 2.07, 2.14, 2.31]}, "ligands'_bonds_to_metal_atoms_Å": ["HCOO: O97–Hf64 2.43, O97–Hf69 2.33, O97–Hf84 2.40, O99–Hf69 2.85", "HCOO: O101–Hf71 2.16, O103–Hf84 2.24", "HCOO: O105–Hf55 2.25, O107–Hf84 2.17"], "rise_from_its_starting_place_Å": 0.17, "bader_charges_e": {"Hf84": 2.73, "O97": -1.32, "O99": -1.21, "O101": -1.31, "O103": -1.29, "O105": -1.28, "O107": -1.26, "sum over the ligands": -2.28}, "gap_eV": {"r²SCAN+rVV10": 4.41, "HSE06-D3(BJ)": 5.54}, "dipole_e_Å": 0.07}, {"state": "the surface with 4 HCOO on its Hf atom and 4 H on its O atoms", "formula": "Hf₂₈C₄H₁₄O₆₇", "other_starts_relaxed_by_dft_lie_higher_by_eV": [0.3, 0.37, 0.43], "bonded_neighbours_Å": {"Hf84": "8 O at 2.01 to 2.64", "H94": "O83 0.96", "H95": "O82 0.98", "H96": "O81 0.97", "H97": "O72 0.99"}, "bonds_that_tie_it_to_the_surface_Å": {"Hf84": [2.01, 2.07, 2.11, 2.26]}, "ligands'_bonds_to_metal_atoms_Å": ["HCOO: O98–Hf64 2.29, O98–Hf69 2.40, O98–Hf84 2.40, O100–Hf69 2.64", "HCOO: O102–Hf84 2.17, O104–Hf71 2.27", "HCOO: O106–Hf84 2.19, O108–Hf62 2.29", "HCOO: O112–Hf55 2.22, O112–Hf84 2.64"], "rise_from_its_starting_place_Å": 0.3, "bader_charges_e": {"Hf84": 2.77, "O98": -1.32, "O100": -1.22, "O102": -1.28, "O104": -1.3, "O106": -1.29, "O108": -1.25, "O110": -1.24, "O112": -1.3, "sum over the ligands": -3.02}, "gap_eV": {"r²SCAN+rVV10": 4.35, "HSE06-D3(BJ)": 5.49}, "band_edges_from_the_vacuum_eV": {"r²SCAN+rVV10": {"highest_filled": -6.67, "lowest_empty": -2.33}, "HSE06-D3(BJ)": {"highest_filled": -7.38, "lowest_empty": -1.9}}, "dipole_e_Å": -0.12, "positions_Å": "O54 0.47 6.97 14.18; Hf55 5.12 4.25 15.88; Hf62 -0.59 5.18 14.78; Hf64 2.35 10.16 14.64; O68 2.93 8.15 14.21; Hf69 -0.91 8.55 14.75; Hf71 7.48 6.55 15.27; O72 4.92 2.79 17.43; O78 1.40 4.95 15.40; O81 3.89 5.70 14.84; O82 3.01 10.96 16.69; O83 1.86 2.53 17.09; Hf84 2.23 6.77 15.59; H94 2.04 3.01 17.90; H95 2.33 11.58 17.04; H96 4.35 6.21 14.15; H97 4.29 3.07 18.15; O98 1.10 8.84 16.03; C99 0.54 9.06 17.22; O100 -0.66 8.91 17.35; H101 1.22 9.38 18.01; O102 3.64 7.85 16.84; C103 4.89 8.06 16.86; O104 5.70 7.78 15.95; H105 5.27 8.57 17.75; O106 0.97 6.52 17.36; C107 0.15 5.63 17.76; O108 -0.57 4.90 17.05; H109 0.07 5.51 18.85; O110 3.37 4.04 19.12; C111 3.31 5.07 18.45; O112 3.57 5.16 17.19; H113 3.00 6.02 18.91"}, {"state": "HCOOH", "formula": "CH₂O₂", "bonded_neighbours_Å": {"H1": "O2 0.97"}, "bader_charges_e": {"H1": 0.59, "O4": -1.21}}, {"state": "the surface without its Hf atom and with 4 H in its place", "formula": "Hf₂₇H₁₀O₅₉", "other_starts_relaxed_by_dft_lie_higher_by_eV": [0.0, 0.24, 0.24], "bonded_neighbours_Å": {"H93": "O68 0.96", "H94": "O81 0.96", "H95": "O82 0.96", "H96": "O83 0.96", "O68": "H93 0.96, Hf48 2.15, Hf64 2.19", "O54": "Hf62 2.09, Hf69 2.10, Hf33 2.12", "O81": "H94 0.96, Hf55 2.08, Hf79 2.29", "O83": "H96 0.96, Hf64 2.19, Hf69 2.22", "O78": "Hf62 1.96, Hf79 1.99"}, "gap_eV": {"r²SCAN+rVV10": 4.46, "HSE06-D3(BJ)": 5.53}, "dipole_e_Å": 0.08, "positions_Å": "O54 0.31 6.95 13.90; O68 3.13 8.26 14.29; O78 0.67 4.58 16.00; O81 3.22 4.90 15.92; O82 3.17 10.63 16.75; O83 0.94 8.94 15.94; H93 2.88 7.48 14.80; H94 2.76 5.45 16.56; H95 2.58 10.69 17.51; H96 1.19 8.45 16.72"}, {"state": "Hf(HCOO)₄", "formula": "HfC₄H₄O₈", "other_starts_relaxed_by_dft_lie_higher_by_eV": [0.0], "bonded_neighbours_Å": {"Hf1": "8 O at 2.19 to 2.20, C11 2.55, C7 2.55, C15 2.55, C3 2.55"}, "bader_charges_e": {"Hf1": 2.75, "O2": -1.24, "O4": -1.22, "O6": -1.22, "O8": -1.24, "O10": -1.22, "O12": -1.24, "O14": -1.24, "O16": -1.22}, "homo_lumo_gap_eV": {"r²SCAN+rVV10": 5.24, "HSE06-D3(BJ)": 6.6}, "positions_Å": "Hf1 8.20 7.63 9.77; O2 6.32 7.29 10.85; C3 6.89 6.46 11.62; O4 8.12 6.22 11.47; H5 6.32 5.97 12.42; O6 6.88 7.64 8.01; C7 7.12 6.42 7.80; O8 7.91 5.80 8.59; H9 6.66 5.89 6.96; O10 10.28 6.92 9.85; C11 10.58 7.66 8.87; O12 9.68 8.38 8.34; H13 11.60 7.68 8.47; O14 8.89 9.03 11.31; C15 8.20 9.96 10.79; O16 7.51 9.72 9.76; H17 8.21 10.96 11.23"}]}, "run_times": ["r²SCAN+rVV10 relaxation in our DFT code, with the learned potential PET-MAD choosing the steps, 22 runs (93 to 113 atoms): 36 to 134 s each on 16 vCPUs (AMD EPYC, AMD EPYC 9755, Intel Xeon).", "r²SCAN+rVV10 single point in our DFT code, with a search for lower electronic states, 22 runs (93 to 113 atoms): 81 to 270 s each on 16 vCPUs (AMD EPYC, AMD EPYC 9755, Intel Xeon).", "search for low forms with the learned potential PET-MAD and D3(BJ), 11 runs (96 to 113 atoms): 760 to 4,165 s each on 16 vCPUs (AMD EPYC, Intel Xeon).", "search for low forms with the learned potential PET-MAD and D3(BJ) (93 atoms): 1,671 s on 32 vCPUs (AMD EPYC).", "rev-vdW-DF2 single point in our DFT code, with a search for lower electronic states, 5 runs (93 to 113 atoms): 45 to 125 s each on 16 vCPUs (AMD EPYC, AMD EPYC 9755).", "RPBE single point in our DFT code, with a search for lower electronic states, 5 runs (93 to 113 atoms): 38 to 91 s each on 16 vCPUs (AMD EPYC, AMD EPYC 9755, Intel Xeon 6975P-C).", "HSE06-D3(BJ) single point in our DFT code, with a search for lower electronic states (93 atoms): 17 s on one H200.", "ωB97M-V single point in our DFT code, with a search for lower electronic states (93 atoms): 49 s on one H200.", "HSE06-D3(BJ) single point in our DFT code, with a search for lower electronic states, 4 runs (96 to 113 atoms): 20 to 23 s each on one H100.", "ωB97M-V single point in our DFT code, with a search for lower electronic states, 4 runs (96 to 113 atoms): 46 to 51 s each on one H100.", "search for a molecule's low forms with the learned potential OrbMol-v2, 2 runs (5 to 17 atoms): 11 to 76 s each on 8 vCPUs (AMD EPYC).", "r²SCAN+rVV10 relaxation of a molecule in our DFT code, with the learned potential OrbMol-v2 choosing the steps, 3 runs (5 to 17 atoms): 16 to 52 s each on 16 vCPUs (AMD EPYC).", "r²SCAN+rVV10 single point of a molecule in our DFT code, with a search for lower electronic states (5 atoms): 40 s on 8 vCPUs (AMD EPYC).", "rev-vdW-DF2 single point of a molecule in our DFT code, with a search for lower electronic states (5 atoms): 21 s on 8 vCPUs (AMD EPYC).", "RPBE single point of a molecule in our DFT code, with a search for lower electronic states (5 atoms): 13 s on 8 vCPUs (AMD EPYC).", "HSE06-D3(BJ) single point of a molecule in our DFT code, with a search for lower electronic states (5 atoms): 28 s on 8 vCPUs (AMD EPYC).", "ωB97M-V single point of a molecule in our DFT code, with a search for lower electronic states (5 atoms): 72 s on 8 vCPUs (AMD EPYC).", "r²SCAN+rVV10 single point of a molecule in our DFT code, with a search for lower electronic states, 2 runs (17 atoms): 47 to 55 s each on 16 vCPUs (AMD EPYC).", "rev-vdW-DF2 single point of a molecule in our DFT code, with a search for lower electronic states (17 atoms): 29 s on 16 vCPUs (AMD EPYC).", "RPBE single point of a molecule in our DFT code, with a search for lower electronic states (17 atoms): 20 s on 16 vCPUs (AMD EPYC).", "HSE06-D3(BJ) single point of a molecule in our DFT code, with a search for lower electronic states (17 atoms): 11 s on one H200.", "ωB97M-V single point of a molecule in our DFT code, with a search for lower electronic states (17 atoms): 30 s on one H100."]}